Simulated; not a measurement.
{"formula": "Bi3ScO6", "space_group": "P2_1/c", "property": "band gap", "method": {"name": "HSE06, without phonons or spin–orbit coupling, but for the values that name the coupling", "program": "dft", "known_error": "In our tests on 56 compounds of Tl, Pb or Bi, HSE06 without spin–orbit coupling missed the measured gap by 0.5 eV on average, and was usually too wide."}, "notes": ["The change that spin–orbit coupling makes to the gap is from HSE06 made self-consistent with it.", "In our tests on 16 gaps under 4 eV, HSE06 with the coupling was 0.2 eV narrower than measured on average, and it can be 1 eV narrower in an ionic crystal.", "Coordinates of k are in the reciprocal axes of the conventional cell."], "caution": "The crystal's structure or ground state is in some doubt; see the notes after the results.", "values": {"band_gap_eV": 3.34, "gap_type": "indirect", "valence_top_at": "zone-boundary point k = (0, 0.5, 0.5)", "conduction_bottom_at": "zone-boundary point k = (0.5, 0, 0)", "least_direct_gap_eV": 3.45, "least_direct_gap_at": "zone-boundary point k = (0.5, 0, 0)", "band_gap_with_spin_orbit_eV": 2.95, "least_direct_gap_with_spin_orbit_eV": 3.07}, "structure": {"cell": {"a": 5.677, "b": 6.205, "c": 10, "beta": 123.83}, "sites": [["Bi", "2a", 0, 0, 0], ["Bi", "4e", 0.2321, 0.0329, 0.7446], ["Sc", "2d", 0.5, 0, 0.5], ["O", "4e", 0.1209, 0.1641, 0.4425], ["O", "4e", 0.2793, 0.6994, 0.4275], ["O", "4e", 0.4105, 0.0567, 0.2653]], "relaxed_in": "r²SCAN", "starting_structure": "a calculated one from the Alexandria database"}, "ground_state": {"method": "r²SCAN", "program": "dft", "energy_above_hull_meV_per_atom": 72, "band_gap_eV": 2.7, "band_gap_with_spin_orbit_eV": 2.33, "magnetic_order": "none"}, "notes_on_the_results": {"notes": ["The remaining notes are on the crystal's structure and ground state.", "Another structure of this formula, one from Alexandria in space group R-3, lies 13 meV per atom below the crystal."]}, "run_times": {"this_property": ["HSE06 single point with band energies, 2 runs (20 atoms): 19 s (12 k-points, bands at 2 k-points) and 30 s (36 k-points, bands at 6 k-points) on 16 vCPUs (AMD EPYC).", "HSE06+SOC single point with band energies (20 atoms, 12 k-points, bands at 2 k-points): 86 s on 32 vCPUs (AMD EPYC).", "Together these used 59 vCPU-minutes."]}}